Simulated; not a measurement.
{"formula": "Cs2RhCl4F2", "space_group": "C2/m", "property": "refractive index and optical absorption", "method": {"name": "r²SCAN+rVV10 by independent particles, moved to HSE06's gap, without excitons, local fields, phonons or spin–orbit coupling", "program": "dft", "known_error": "We have no test on magnets, and in our tests on 54 other crystals with direct gaps over 1.2 eV, it missed the refractive index measured below the gap by 3% on average."}, "notes": ["The onsets share the error of HSE06's gap. In our one test on a magnet of a 4d or 5d metal HSE06's gap was about 2 eV wider than the measured one, and in 44 magnetic insulators of 3d metals it missed by 0.7 eV on average.", "Coordinates of k are in the reciprocal axes of the conventional cell.", "The remaining notes are on the crystal's structure and ground state.", "Without a U, the gap in r²SCAN+rVV10 of a compound with moments on an open d shell can be several times too narrow.", "r²SCAN+rVV10 can choose the wrong magnetic order, or give one to a crystal that really has none."], "caution": "Some of these results are doubtful; see the notes after them.", "structure": {"cell": {"a": 12.283, "b": 6.85, "c": 6.898, "beta": 124.08}, "sites": [["Cs", "4i", 0.2495, 0, 0.7224], ["Rh", "2a", 0, 0, 0], ["Cl", "8j", 0.0147, 0.2395, 0.7772], ["F", "4i", 0.188, 0, 0.2158]], "relaxed_in": "r²SCAN+rVV10", "starting_structure": "a calculated one, made by putting other elements into a structure from the Materials Project or the Crystallography Open Database and relaxing it with the learned potential PET-OMat"}, "values": {"refractive_index_at_long_wavelengths": 1.85, "electronic_permittivity": 3.42, "refractive_index_at_589_nm": 1.76, "refractive_index_at_589_nm_by_polarisation": {"perpendicular to the bc plane": 1.53, "along c": 1.83, "along b": 1.91}, "birefringence_at_long_wavelengths": 0.148, "birefringence_at_589_nm": 0.377, "abbe_number": null, "onset_of_direct_absorption_at_1_per_μm_eV": 1.79, "onset_above_band_gap_eV": 0.06, "onset_of_direct_absorption_at_10_per_μm_eV": 1.89, "direct_absorption_at_589_nm_per_μm": 0.9, "efficiency_of_an_ideal_solar_cell_0.5_μm_thick_by_direct_absorption_percent": 15.5}, "ground_state": {"method": "r²SCAN+rVV10", "program": "dft", "energy_above_hull_meV_per_atom": 32, "magnetic_order": "ferromagnetic", "kind_of_order_is_decided_in_this_method": false}, "notes_on_the_results": {"notes": ["Every transition is moved up by 1.43 eV, which makes the least direct gap 1.79 eV, as in HSE06. The band gap in HSE06 is 1.73 eV, and without phonons nothing is absorbed between the two.", "The transition across r²SCAN+rVV10's least direct gap, at the zone-boundary point k = (0, 0, 0.5), is forbidden or nearly so: its Kane energy 2|p|²/m is under 0.01 eV. No transition at that point up to 3.0 eV higher has a mean Kane energy of 1 eV. But absorption is strong just above that gap, so the transition across the least direct gap doesn't describe the edge.", "The polarisations' onsets lie close together: their spread, from where one reaches 1 per μm to where all do, is 0.04 eV.", "Up to 9 eV, the mean ε₂, smoothed by 0.1 eV, has 6 peaks, of which the lowest in energy and the most prominent are 1.1 at 1.9 eV, 1.8 at 3.2 eV, 3.1 at 5.1 eV and 2.7 at 7.9 eV.", "Light of 589 nm lies above the direct gap, so the index there is the real part of a complex one, which we haven't tested and which can change fast with the wavelength. The mean index doesn't rise from 656 nm to 486, where it is 2.00 and 1.92, so it has no Abbe number.", "Sunlight (AM1.5G) offers 21.8 mA/cm² above the band gap of 1.73 eV, of which a film 500 nm thick on a mirror, with no reflection at its front, absorbs 12.0 by direct transitions. With only the radiative loss of a perfect absorber with that gap, a film's efficiency would be 15.5%. That is as uncertain as the absorption near the edge.", "The shift exceeds the gap that it corrects, so the strength of the absorption near the edge is uncertain. Where that absorption is strong, the index is uncertain too, even at long wavelengths. In a magnet one shift for all transitions is crude, and those within an ion's own shell, which colour many such crystals, are missing.", "The remaining notes are on the crystal's structure and ground state.", "The crystal's relaxation began in space group I4/mmm with 9 atoms in the primitive cell, and didn't keep that symmetry.", "The magnetic order is undecided, since the lowest states are too close to rank with confidence.", "The gap depends on the order: in r²SCAN+rVV10 and on the same k-points, another state, with opposed spins and no net moment, has a gap that is 0.09 eV wider.", "The ground state leaves out spin–orbit coupling, which is strong on Rh, and can change or remove the moments, and with them the order and any gap."]}, "run_times": {"this_property": ["HSE06 single point with band energies (9 atoms, 3×3×3 k-mesh, bands at 8 k-points, spin-polarised): 28 s on 16 vCPUs (AMD EPYC).", "r²SCAN+rVV10 single point with independent-particle optics (9 atoms, 180 k-points, 90-point k-mesh for the optics, 88 bands, k·p interpolation between the k-points, spin-polarised): 39 s on 16 vCPUs (Intel Xeon).", "r²SCAN+rVV10 single point with independent-particle optics (9 atoms, 180 k-points, 1 k-point for the optics, 17 empty bands, spin-polarised): 21 s on 16 vCPUs (AMD EPYC).", "Together these used 23 vCPU-minutes."]}}